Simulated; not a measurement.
{"formula": "MoNi3Zn2", "space_group": "P4/mmm", "property": "Bader charges", "method": {"name": "r²SCAN, with Bader's analysis of the density", "program": "our DFT code", "known_error": "In our tests on over 100 crystals, our DFT code's and VASP's mean charges of an element differed by 0.01 e in the median, and by about 0.3 e at most, in perchlorates, where our DFT code's match a calculation with all the electrons."}, "notes": ["Sites are numbered by element in the order of the structure's list, and are given only where an element's atoms differ by 0.05 e or more.", "A Bader charge is not an oxidation state: in a salt it's usually smaller, and in an alloy it also counts how the atoms share the space.", "Our own script averages the atoms' charges, and gives any maximum of the density on a bond between two like atoms of a non-metal or metalloid to those atoms.", "Electrons between the atoms, as in an electride, count as an atom's unless the density has a maximum there."], "structure": {"cell": {"a": 2.652, "c": 10.235}, "sites": [["Mo", "1a", 0, 0, 0], ["Ni", "1d", 0.5, 0.5, 0.5], ["Ni", "2h", 0.5, 0.5, 0.1782], ["Zn", "2g", 0, 0, 0.3404]], "relaxed_in": "r²SCAN", "starting_structure": "a calculated one from the Alexandria database"}, "values": {"mean_charges_e": {"Mo": 0.5, "Ni": -0.31, "Zn": 0.21}, "charges_of_unlike_sites_e": {"Ni1": -0.23, "Ni2": -0.35}, "mean_basin_volumes_Å3": {"Mo": 13.7, "Ni": 12.0, "Zn": 11.2}}, "ground_state": {"method": "r²SCAN", "program": "our DFT code", "energy_above_hull_meV_per_atom": 17, "magnetic_order": "none"}, "run_times": {"this_property": ["Our DFT code, r²SCAN single point with Bader charges (6 atoms, 1,176 k-points): 20 s on 4 vCPUs (AMD EPYC)."]}}